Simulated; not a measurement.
{"formula": "PbS", "space_group": "Fm-3m", "property": "sound speeds, the Debye temperature, and rough estimates of the thermal conductivity", "method": {"name": "Christoffel's equation for sound, starting from the crystal as relaxed in SCAN", "program": "VASP 6.6.1", "run_in": "SCAN", "by_quantity": ["Debye temperature, longitudinal speed of sound, transverse speed of sound: SCAN, from the elastic constants"], "in_general": "The elastic constants, from strained cells in the ground state's own method, give the speeds and the Debye temperature. Cahill's model gives the conductivity of a glass, and Slack's formula a rough one for the crystal, with no scattering calculated and the anharmonicity guessed from Poisson's ratio. In our test on 51 measured crystals, with r²SCAN's elastic constants, Slack's was typically off by a factor of 2.6, either way. The ground state's own program gives the stresses. Our own scripts fit the elastic constants to them, and apply the published formulas."}, "structure": {"cell": {"a": 5.955}, "sites": [["Pb", "4a", 0, 0, 0], ["S", "4b", 0.5, 0.5, 0.5]], "relaxed_in": "SCAN", "starting_structure": "a measured one from the Crystallography Open Database"}, "values": {"longitudinal_sound_speed_of_a_polycrystal_in_km/s": 3.65, "shear_sound_speed_of_a_polycrystal_in_km/s": 2.11, "Debye_mean_of_the_sound_speeds_in_km/s": 2.27, "highest_sound_speed_in_any_direction_in_km/s": 4.28, "lowest_sound_speed_in_any_direction_in_km/s": 1.69, "acoustic_impedance_of_a_polycrystal_in_MRayl": 27.5, "Debye_temperature_from_the_elastic_constants_in_K": 227, "least_lattice_thermal_conductivity_at_300_K_by_Cahill's_model_in_W/(m_K)": 0.47, "lattice_thermal_conductivity_at_300_K_by_Slack's_formula_in_W/(m_K)": 12.4}, "notes_on_the_results": {"notes": ["Sound, from the elastic constants by VASP's SCAN: in a polycrystal 3.65 km/s lengthwise and 2.11 in shear, from a bulk modulus of 55.7 GPa, a shear modulus of 33.3 GPa and a density of 7.52 g/cm³. Its acoustic impedance is 27.5 MRayl.", "The three waves' speeds in km/s are 4.28, 1.69 and 1.69 along a. Over all directions they range from 1.69 to 4.28.", "Debye temperature: 227 K, from a mean speed of 2.27 km/s, which is over the single crystal's directions and weights the slowest waves most.", "Cahill's model gives 0.47 W/(m K) at 300 K for the conductivity that its lattice would have as a glass, which is roughly the least that it could have.", "Slack's formula gives 12 W/(m K) at 300 K, for 2 atoms in the primitive cell and a Grüneisen parameter of 1.50, which is only guessed from Poisson's ratio, 0.25. No scattering of phonons was calculated."]}, "run_times": {"this_calculation": ["The learned potential PET-OMat, finite-difference Hessian to precondition DFT's relaxation, 2 runs (2 atoms): 1 s each on 4 vCPUs (AMD EPYC).", "VASP, SCAN relaxation in a fixed cell for the elastic constants, 2 runs (2 atoms, 7×7×7 k-mesh, 1 step): 42 to 43 s each on 4 vCPUs (AMD EPYC).", "Together these used 5.8 vCPU-minutes."]}}